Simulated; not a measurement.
{"formula": "C2H2BF3IN", "space_group": "P2_1/c", "property": "orbital make-up of the electronic states", "method": {"name": "r²SCAN+rVV10, with Löwdin's projections of the states", "program": "our DFT code", "known_error": "In our tests on 61 crystals, our DFT code and VASP agreed within 0.05 eV on a centre and 1 point on a share nine times in ten, but another choice of orbitals often changes a share by 10 to 60% of itself, and typically moves a centre by 0.1 eV, or by 0.3 for an early metal's d and 0.7 for a metal's p."}, "notes": ["Our DFT code projects the states on free atoms' orbitals, made orthogonal by Löwdin's method, and our own script averages over energy, so counts and shares are approximate.", "A shell's centre is the mean energy of the middle 80% of its filled states, over all its element's atoms, and its marks are the means around their 10% and 90% points. Its count includes its share of the bonds, so a formally empty shell has one too.", "Energies are from the valence-band top, and states are counted down to −12 eV. A shell may have gaps between its marks, so its centre is a mean and needn't be a level. Weight in a distant band can pull a mark far out, and the centre too.", "The shares of the highest filled and the lowest empty state are means over any states that are degenerate with them. Those within 0.3 eV can differ, since a flatter band nearby can outweigh that state.", "The rest of the states lies in shells that aren't named, such as most elements' outer s, or in no orbital, as between the atoms.", "These states are calculated without spin–orbit coupling, which would split I 5p.", "The remaining notes are on the crystal's structure and ground state.", "In a crystal of molecules, the gap in r²SCAN+rVV10 was typically 35 to 45% narrower than by G₀W₀ in our tests.", "With spin–orbit coupling a gap in r²SCAN+rVV10 is usually too narrow, so it needn't be nearer the real one than the gap without."], "caution": "Some of these results are doubtful; see the notes after them.", "values": {"filled_shells": {"C 2p": {"electrons_per_atom": 2.6, "centre_eV": -6.03, "lower_mark_eV": -9.1, "upper_mark_eV": -3.2}, "H 1s": {"electrons_per_atom": 0.6, "centre_eV": -6.46, "lower_mark_eV": -8.3, "upper_mark_eV": -3.1}, "B 2p": {"electrons_per_atom": 0.9, "centre_eV": -7.85, "lower_mark_eV": -10.3, "upper_mark_eV": -6.4}, "N 2p": {"electrons_per_atom": 3.6, "centre_eV": -5.73, "lower_mark_eV": -10.3, "upper_mark_eV": -3.1}, "I 5p": {"electrons_per_atom": 4.8, "centre_eV": -1.06, "lower_mark_eV": -4.1, "upper_mark_eV": -0.1}, "F 2p": {"electrons_per_atom": 5.5, "centre_eV": -4.92, "lower_mark_eV": -7.6, "upper_mark_eV": -3.3}}, "shares_within_0.3_eV_of_the_valence_band_top_percent": {"I 5p": 96, "H 1s": 1, "N 2p": 1, "C 2p": 1, "the rest": 1}, "shares_within_0.3_eV_of_the_conduction_band_bottom_percent": {"I 5p": 38, "C 2p": 31, "N 2p": 16, "F 2p": 2, "B 2p": 2, "the rest": 10}, "shares_of_the_highest_filled_state_percent": {"I 5p": 96, "H 1s": 2, "N 2p": 1, "C 2p": 1, "the rest": 1}, "shares_of_the_lowest_empty_state_percent": {"I 5p": 38, "C 2p": 31, "N 2p": 15, "B 2p": 2, "F 2p": 2, "the rest": 11}}, "structure": {"cell": {"a": 9.716, "b": 8.025, "c": 7.524, "beta": 109.97}, "sites": [["C", "4e", 0.1913, 0.028, 0.3917], ["C", "4e", 0.1902, 0.111, 0.2244], ["H", "4e", 0.1278, 0.0384, 0.1009], ["H", "4e", 0.1438, 0.2352, 0.2206], ["B", "4e", 0.1686, 0.631, 0.2019], ["N", "4e", 0.1904, 0.5376, 0.0266], ["I", "4e", 0.409, 0.1366, 0.2173], ["F", "4e", 0.0604, 0.7484, 0.1257], ["F", "4e", 0.1241, 0.5105, 0.3019], ["F", "4e", 0.2999, 0.7027, 0.3052]], "relaxed_in": "r²SCAN+rVV10", "starting_structure": "a measured one from the Crystallography Open Database"}, "ground_state": {"method": "r²SCAN+rVV10", "program": "our DFT code", "energy_above_hull_meV_per_atom": 244, "magnetic_order": "none"}, "notes_on_the_results": {"notes": ["What a shell has below the lowest energy that is counted, as in the 2s bands of N, O and F, is left out, so its count can be short. That limit may run through a band here, so the marks and centres of B 2p and N 2p may depend on it.", "The remaining notes are on the crystal's structure and ground state.", "Its volume ends 7% smaller than in the measured structure from which it began. The calculation leaves out thermal and zero-point expansion."]}, "run_times": {"this_property": ["Our DFT code, r²SCAN+rVV10 single point with density of states (40 atoms, 36 k-points, 336-point k-mesh for the density of states): 58 s on 16 vCPUs (AMD EPYC)."]}}